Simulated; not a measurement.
{"formula": "Ba2PmPaS6", "space_group": "P2_1/c", "property": "refractive index and optical absorption", "method": {"name": "r²SCAN+rVV10 by independent particles, moved to HSE06's gap, without excitons, local fields, phonons or spin–orbit coupling", "program": "our DFT code", "known_error": "We have no test with 4f electrons held in the core, and in our tests on 54 other crystals with direct gaps over 1.2 eV, it missed the refractive index measured below the gap by 3% on average."}, "notes": ["If p, d or f levels of Pa form a band edge, spin–orbit coupling mixes them, which can brighten a weak or forbidden transition, though not one that parity forbids, and can shrink the spread between polarisations. The 4f electrons of Pm are held in the core, so every transition from or to them is missing, and the real crystal can absorb light below these onsets. r²SCAN+rVV10 misplaces the f levels of Pa, so the transitions from or to them are unreliable.", "The onsets share the error of HSE06's gap. In our three tests on gaps that end in an empty f level, HSE06 without spin–orbit coupling lay 0 to 1.1 eV above the measured optical gap.", "Coordinates of k are in the reciprocal axes of the conventional cell.", "The remaining notes are on the crystal's structure and ground state.", "Few compounds of Pa have been made, so a missing competing phase is likelier than usual.", "Pm is calculated as trivalent, with its 4f electrons held in the core, so their moment and levels are left out. Its PAW file is pslibrary's, regenerated with an added f projector that was set by agreement with VASP.", "The gap in r²SCAN+rVV10 is usually too narrow, but the 4f levels that are left out, above all Pr's and Tb's, can really lie inside a wide gap, and make the real one narrower still.", "With spin–orbit coupling a gap in r²SCAN+rVV10 is usually too narrow, so it needn't be nearer the real one than the gap without.", "The ground state's values with spin–orbit coupling are our DFT code's without it, plus the changes that VASP finds in r²SCAN, since our DFT code can't add it with our PAW files that hold 4f electrons in the core."], "caution": "Some of these results are doubtful; see the notes after them.", "structure": {"cell": {"a": 7.213, "b": 7.546, "c": 12.658, "beta": 124.76}, "sites": [["Ba", "4e", 0.2686, 0.0665, 0.7497], ["Pm", "2a", 0, 0, 0], ["Pa", "2d", 0.5, 0, 0.5], ["S", "4e", 0.1628, 0.0248, 0.2571], ["S", "4e", 0.2523, 0.6927, 0.048], ["S", "4e", 0.3608, 0.2074, 0.0503]], "relaxed_in": "r²SCAN+rVV10", "starting_structure": "a calculated one from the Alexandria database"}, "values": {"refractive_index_at_long_wavelengths": 2.37, "electronic_permittivity": 5.62, "refractive_index_at_589_nm": 2.53, "refractive_index_at_589_nm_by_polarisation": {"perpendicular to the bc plane": 2.52, "along c": 2.53, "along b": 2.54}, "birefringence_at_long_wavelengths": 0.016, "birefringence_at_589_nm": 0.02, "abbe_number": 10, "onset_of_direct_absorption_at_1_per_μm_eV": 3.21, "onset_above_band_gap_eV": 0.05, "onset_of_direct_absorption_at_10_per_μm_eV": 3.35, "direct_absorption_at_589_nm_per_μm": 0, "efficiency_of_an_ideal_solar_cell_0.5_μm_thick_by_direct_absorption_percent": 2.8}, "ground_state": {"method": "r²SCAN+rVV10", "program": "our DFT code", "energy_above_hull_meV_per_atom": 0, "magnetic_order_without_4f_moments": "none"}, "notes_on_the_results": {"notes": ["Every transition is moved up by 0.86 eV, which makes the least direct gap 3.16 eV, as in HSE06. That is also its band gap.", "The transition across r²SCAN+rVV10's least direct gap, at the zone-boundary point k = (0.5, 0, −1), is weak: its Kane energy 2|p|²/m is 0.06 eV, as a mean over polarisations. That is summed over the 2 transitions within about 0.03 eV of the lowest. The first transition at that point whose mean Kane energy is 1 eV or more lies 1.98 eV higher.", "Some polarisation reaches 1 per μm at 3.19 eV, and at 3.28 eV all of them do, a spread of 0.09 eV. The first polarisation lies at 13° from c and the last at 47° from c, 60° apart.", "Up to 10 eV, the mean ε₂, smoothed by 0.1 eV, has peaks of 5.7 at 3.8 eV, 7.8 at 5.9 eV and 6.3 at 8.2 eV.", "Sunlight (AM1.5G) offers 1.2 mA/cm² above the band gap of 3.16 eV, of which a film 500 nm thick on a mirror, with no reflection at its front, absorbs 1.1. With only the radiative loss of a perfect absorber with that gap, a film's efficiency would be 2.8%.", "Spin–orbit coupling, which is left out, narrows the least direct gap by an estimated 0.24 eV, and may move the onsets by as much.", "The remaining notes are on the crystal's structure and ground state.", "The ground state's band edges weren't searched for again with spin–orbit coupling, so its gap with that may be too wide."]}, "run_times": {"this_property": ["Our DFT code, HSE06 single point with band energies (20 atoms, 24 k-points, bands at 8 k-points): 8.8 min on 32 vCPUs (Intel Xeon).", "Our DFT code, r²SCAN+rVV10 single point with independent-particle optics (20 atoms, 36 k-points, 18-point k-mesh for the optics, 235 bands, k·p interpolation between the k-points): 32 s on 16 vCPUs (Intel Xeon).", "Our DFT code, r²SCAN+rVV10 single point with independent-particle optics (20 atoms, 36 k-points, 1 k-point for the optics, 91 empty bands): 13 s on 16 vCPUs (AMD EPYC).", "Together these used 4.9 vCPU-hours."]}}